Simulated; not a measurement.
{"formula": "Pd4AgSn", "space_group": "C2/m", "property": "electric field gradients and quadrupole couplings", "method": {"name": "r²SCAN", "program": "our DFT code", "known_error": "In our tests on 74 crystals, 83 quadrupole couplings of various elements lay typically 10% from the measured ones, and within 25% four times in five, though small ones can be far off."}, "notes": ["The gradients are for atoms at rest. Vzz is the tensor's principal value of largest size. A coupling is the size of eQVzz/h, for the isotope's tabulated quadrupole moment Q (Stone, IAEA, INDC(NDS)-0833, 2021). A site's number counts its element's sites in the structure's order.", "Spin–orbit coupling is left out, which can move the gradients at and beside Sn. In our tests it moved some heavy elements' by next to nothing, and Bi's in Bi₂Se₃ by over half."], "caution": "Some of these results are doubtful; see the notes after them.", "values": {"sites": {"Pd1": {"Vzz_1e21_V_per_m2": -3.52, "asymmetry": 0.29, "Vzz_axis": "at 44° to its shortest bond (to Ag)", "isotope": "105Pd", "quadrupole_coupling_size_MHz": 56.3, "highest_NQR_line_MHz": 16.6}, "Pd2": {"Vzz_1e21_V_per_m2": -3.59, "asymmetry": 0.36, "Vzz_axis": "at 83° to its shortest bond (to Sn)", "isotope": "105Pd", "quadrupole_coupling_size_MHz": 57.3, "highest_NQR_line_MHz": 16.8}, "Ag": {"Vzz_1e21_V_per_m2": 4.94, "asymmetry": 0.54}, "Sn": {"Vzz_1e21_V_per_m2": 5.24, "asymmetry": 0.09}}}, "structure": {"cell": {"a": 8.971, "b": 3.889, "c": 5.812, "beta": 108.41}, "sites": [["Pd", "4i", 0.3333, 0, 0.1693], ["Pd", "4i", 0.3366, 0, 0.6656], ["Ag", "2a", 0, 0, 0], ["Sn", "2c", 0, 0, 0.5]], "relaxed_in": "r²SCAN", "starting_structure": "a calculated one from the Alexandria database"}, "ground_state": {"method": "r²SCAN", "program": "our DFT code", "energy_above_hull_meV_per_atom": 54, "magnetic_order": "none"}, "notes_on_the_results": {"notes": ["By Löwdin's projections, Pd1's d orbitals hold 9.43 electrons, and dxy + dx²−y² − (dxz + dyz)/2 − dz² is −0.05, with z along the axis of Vzz; Pd2's d orbitals hold 9.42 electrons, and dxy + dx²−y² − (dxz + dyz)/2 − dz² is −0.05, with z along the axis of Vzz. These counts move charge from anions to cations, so they compare only between sites with like neighbours, and to about 0.03 electron. A positive imbalance makes Vzz more positive, but uneven p orbitals, which aren't counted, often outweigh it.", "The gradient at Pd1 and Pd2 is what is left of large parts that cancel. In our repeats of gradients over 0.3 × 10²¹ V/m² that passed our other checks, our DFT code's and VASP's sizes differed by over a quarter at 3 of 36 sites of Pd and 12 of 55 of Pt.", "At Ag and Sn, a coarser mesh of k-points may change the gradient by up to a quarter, or by 0.04 × 10²¹ V/m² where it is small."]}, "run_times": {"this_property": ["Our DFT code, r²SCAN single point with electric field gradients, 2 runs (6 atoms): 16 s (1,944 k-points) and 32 s (4,500 k-points) on 16 vCPUs (AMD EPYC).", "Our DFT code, r²SCAN single point (6 atoms, 972 k-points): 44 s on 4 vCPUs (AMD EPYC).", "Together these used 16 vCPU-minutes."]}}